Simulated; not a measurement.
{"material": "amorphous In₅₁Ge₂₉W₂₀ oxide", "nominal_atomic_percent": {"Ge": 9.85, "In": 17.32, "O": 66.04, "W": 6.79}, "how_its_cells_were_made": "The learned potential PET-MAD-S 1.6 cooled 6 melts of about 102 atoms (starting temperature 3300 to 3700 K) at 74 to 82 K/ps, with its pressure corrected to DFT's, to 45% of their starting temperature, and then to 300 K in a few ps. VASP, in r²SCAN+rVV10 without spin, then relaxed each glass's atoms and volume at 0 K. Springs kept the hot anions from pairing. So fast a quench leaves more disorder than a real glass has, and the composition may really crystallise or unmix.", "cell": "Number 6 of 6. One cell's values scatter about the glass's.", "atoms_in_the_cell": {"Ge": 10, "In": 18, "O": 68, "W": 7}, "structure": {"method": "A learned potential's quench, last relaxed in r²SCAN+rVV10 by our DFT code.", "cubic_cell_side_angstrom": 11.092, "positions_angstrom": {"Ge": [[6.77, 2.18, 2.47], [10.24, 11.05, 6.41], [8.39, 4.64, 7.67], [1.14, 7.49, 8.13], [10.64, 2.62, 10.51], [5.13, 0.39, 4.25], [1.2, 3.85, 4.16], [3.06, 0.51, 11.05], [5.85, 9.55, 0.42], [10.55, 6.28, 6.13]], "In": [[9.32, 3.13, 4.78], [0.96, 3.95, 7.6], [7.49, 3.36, 10.97], [6.78, 6.76, 5.91], [0.65, 9.49, 0.3], [3.58, 3.51, 1.78], [1.81, 6.44, 1.6], [2.18, 10.62, 8.24], [0.9, 1.4, 2.31], [5.97, 3.17, 5.72], [7.09, 9.19, 3.67], [3.61, 9.09, 5.92], [2.33, 1.15, 5.27], [9.02, 6.46, 3.57], [8.74, 1.51, 8.32], [6.8, 6.78, 9.74], [9.56, 8.66, 9.02], [3.48, 9.32, 2.21]], "O": [[2.82, 3.9, 8.73], [10.56, 7.74, 7.3], [9.94, 9.95, 5.07], [2.37, 0.03, 1.56], [3.67, 2.18, 0.18], [1.52, 3.01, 5.81], [7.92, 3.65, 6.29], [5.61, 9.25, 2.16], [5.96, 3.27, 1.41], [10.1, 4.99, 7.57], [5.46, 5.15, 5.49], [10.85, 4.8, 4.93], [4.97, 4.1, 10.05], [4.75, 7.48, 5.32], [5.21, 9.32, 7.41], [3.37, 11.05, 6.58], [1.62, 10.95, 10.19], [8.96, 7.41, 1.61], [9.33, 1.32, 10.38], [8.0, 3.4, 8.86], [1.87, 8.61, 4.76], [5.69, 7.99, 10.86], [0.04, 6.18, 0.5], [6.39, 10.59, 5.06], [3.23, 5.28, 0.44], [0.82, 0.18, 6.77], [9.0, 6.89, 10.01], [5.17, 2.74, 7.63], [2.44, 2.44, 3.41], [10.57, 0.2, 1.42], [2.26, 8.3, 0.88], [9.5, 1.54, 6.25], [0.51, 8.58, 9.44], [0.99, 10.98, 4.0], [3.79, 10.35, 4.05], [7.65, 8.73, 6.07], [7.43, 8.89, 8.78], [8.15, 1.74, 1.44], [5.68, 0.81, 2.64], [3.43, 7.17, 3.04], [4.57, 1.85, 5.0], [8.79, 6.07, 5.66], [2.63, 5.24, 4.93], [1.94, 6.35, 9.34], [7.45, 5.4, 0.09], [0.16, 8.87, 2.41], [3.65, 0.92, 9.2], [9.14, 4.93, 2.23], [9.38, 10.51, 7.85], [10.98, 2.58, 8.77], [10.94, 2.66, 3.62], [4.63, 4.71, 3.12], [10.68, 7.43, 4.57], [4.29, 10.31, 0.1], [6.26, 1.77, 9.99], [1.64, 4.65, 2.59], [7.23, 5.96, 7.86], [0.89, 2.43, 0.46], [7.35, 2.66, 4.04], [4.66, 6.38, 8.96], [7.1, 7.19, 3.84], [7.2, 10.57, 0.02], [2.4, 8.6, 7.6], [9.64, 9.69, 10.92], [8.36, 10.29, 2.43], [7.0, 0.51, 7.57], [1.17, 6.05, 6.93], [9.61, 3.99, 10.96]], "W": [[4.08, 5.95, 4.28], [3.44, 5.37, 9.69], [9.34, 5.96, 0.61], [4.77, 2.42, 9.32], [6.87, 9.82, 7.31], [0.34, 9.23, 4.12], [8.85, 11.04, 0.88]]}}, "density": {"method": "The volume that VASP's r²SCAN+rVV10 gave after the learned potential's quench.", "known_error": "It was 4% from the measured density (root mean square) in 45 oxide glasses and dense films.", "g_per_cm3": 6.29}, "thermal_conductivity": {"method": "Calculated by the harmonic theory of Allen and Feldman, in r²SCAN+rVV10 without spin, by our plane-wave PAW DFT code. That relaxed the cell's atoms again at its volume, to 0.003 eV/Å, and found its force constants by perturbation theory, at 500 eV and Γ. They were interpolated to 4×4×4 wavevectors, with the long-ranged forces of the Born charges. A mode's diffusivity sums its couplings to the others by the heat flux, and we gave that sum's delta function a Gaussian's standard deviation of 1 meV, which is four spacings of the lower half of the modes. The modes have Bose–Einstein statistics, and the structure is frozen at every temperature. Anharmonicity, the long free paths of sound waves, any electrons' heat and a film's interfaces are left out.", "known_error": "It usually reads low, and it failed its check on films. For about 55 bulk oxide glasses at room temperature, it gave a median 0.8 of the measured value, and 0.65 to 1.1 for eight in ten. About a quarter of those were measured as diffusivities, which we multiplied by our own heat capacities. For 19 oxide and nitride films the median was 0.8 too, but that range was 0.5 to 1.6, and it predicted the changes between one laboratory's films no better than assuming none. In–Zn and In–Ga–Zn oxides read 0.45 to 0.75, and no oxide of Hf or Zr could be checked. Other temperatures are nearly unchecked, and the cold values can be much lower still, as Si₃N₄'s was at 100 K.", "at_300_k_w_per_m_k": 0.664, "along_x_y_and_z_at_300_k_w_per_m_k": [0.629, 0.677, 0.686], "by_temperature_w_per_m_k": {"100 K": 0.39, "150 K": 0.5, "200 K": 0.574, "250 K": 0.626, "300 K": 0.664, "400 K": 0.712, "500 K": 0.739, "600 K": 0.756}}, "dielectric_response": {"method": "Perturbation theory in r²SCAN+rVV10 by our DFT code, on a shifted 2×2×2 mesh, with the ions' part from the harmonic modes at Γ. One soft mode can dominate that part in a cell.", "known_error": "These weren't themselves checked against measurements. In 356 oxide cells both constants were a median 2% above those of a method in VASP, whose static constant erred by about 25% against measured oxides. That one was 1.6 to 1.8 times too high for five of nine films with much La or Zr, and only 0.4 to 0.6 of the four highest measured constants, those of Nb₂O₅, SrTa₂O₆, LaLuO₃ and a bismuth borate.", "electronic_dielectric_constant": 3.96, "static_dielectric_constant": 14.7, "mean_born_charges_e": {"Ge": 3.64, "In": 3.51, "O": -2.04, "W": 5.64}}, "run_times": ["r²SCAN+rVV10 relaxation, perturbation theory with a field and Allen–Feldman sums in our DFT code (103 atoms): 631 s on 16 vCPUs (AMD EPYC)."]}